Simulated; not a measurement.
{"material": "amorphous SiO₂/largely crystalline HfO₂ with an oxide layer of 75% Pb and 25% Sc", "family": "dipole layers between amorphous silica and largely crystalline hafnia", "design": {"dopant": "Sc", "codopant": "Pb", "share": 75}, "added_cations_1e14_per_cm2": {"Pb": 5.44, "Sc": 1.81}, "method": "Learned potentials made this structure. NEP89 quenched the two films, and PET-MAD relaxed them, and then, with every mass set to 25 u, melted the middle of the stack at 5000 K, held it at 3200 K for 4.5 ps, cooled it to 1400 K in 9 ps and then to 100 K, and relaxed it. r²SCAN at 500 eV (PAW, Γ point, dipole correction) then relaxed it for up to 12 steps, towards 0.12 eV/Å. Atoms tagged 0 stayed where the potentials put them, and those tagged 2 moved as one body. The undoped stacks' and crystalline oxides' values were calculated beforehand in the DFT code, with the same PAW files. A threshold shift is the vacuum step of a blank, which is the same stack with a layer of HfO₂, less this stack's.", "check_against_measurements": "This method missed its check: for six elements, differences between mean shifts were 0.32 V off, where 0.25 was allowed and predicting no change gives 0.44. That supports a large change's direction, and not its size. The other quantities are unchecked. No measured shift was compared for Pb. Measured with Sc alone, in other stacks: −0.05 V for a whole film of its oxide, with fixed charge taken out (Adachi et al., ECS Transactions 11(4), 157, 2007).", "limits": "There is no silicon channel, gate metal or fixed charge, and the layer was put at the interface by hand. The potentials have no explicit long-range electrostatics. PET-MAD's energies favour large dipoles more than r²SCAN's do, so it probably exaggerates differences between layers. The slab's free faces can set its gap. The melt's height is fixed by an assumed volume for each oxide, which the added thickness mostly repeats.", "note": "This is one small glass. Its step scatters from glass to glass by 0.6 to 1.2 V, depending on the layer, so only the mean of many is a prediction. A state's shares are as the DFT code divides it among the atoms, and another division would give other shares.", "zero_of_the_shifts": "The blank only adds HfO₂ to HfO₂, which should shift nothing, yet its vacuum step lies 0.26 ± 0.05 V from that of the stack with no layer, for an unknown cause. So the zero of these shifts is unsure by about that much, and those from the blank were mostly more negative than the measured ones.", "threshold_shift_of_all_cells_V": {"mean": -0.781, "standard_error": 0.069, "cells": 127, "mean_from_the_stack_with_no_layer": -0.507}, "r2SCAN": {"vacuum_step_hafnia_less_silica_eV": 0.087, "slab_gap_eV": 3.601, "highest_filled_state_shares": {"Si": 0.0, "O": 0.75, "Hf": 0.05, "Pb": 0.2, "Sc": 0.0}, "lowest_empty_state_shares": {"Si": 0.01, "O": 0.44, "Hf": 0.08, "Pb": 0.45, "Sc": 0.03}, "threshold_shift_V": -1.703, "largest_force_left_eV_per_angstrom": 0.089, "dopants": {"Pb": {"effective_coordination_number": 3.75, "oxygen_bond_angstrom": 2.328, "share_of_its_oxygens_on_Si": 0.11, "share_of_its_oxygens_on_Hf": 0.89}, "Sc": {"effective_coordination_number": 4.58, "oxygen_bond_angstrom": 2.053, "share_of_its_oxygens_on_Si": 0.4, "share_of_its_oxygens_on_Hf": 0.6}}, "Si_O_Si_bridges": 46, "oxygens_on_one_Si": 4, "O_O_bonds": 0}, "structure_from_the_learned_potentials": {"cell_angstrom": [10.5, 10.5, 29.0], "elements": "Si O Si O O O O O O Si O O O O Si Si O Si O Si O O O O Si O Si Si O O Si O O Si Si Si O O O Si O Si O O O Si Si Si Si O O O O O O O O O O O Si Si O O Si O O Si O O O O Hf O O O O O O O O O O O Hf Hf Hf O Hf O O O O O Hf Hf O O Hf O Hf O O O Hf O O O O Hf Hf O O Hf O O O O Hf Hf O O Hf Hf O O Hf O O Hf O O O Hf Hf O O O Hf O Hf O Hf O O O O O Pb O O Sc O Sc Pb O Pb Pb Pb O Pb", "tags": "11101010110010101110000110000110000010011010110111100110111000100001110011112122211211121222111221212222121122212221211121121112211112211221222211111111111111111", "positions_angstrom": [[5.497, 8.541, 11.534], [10.499, 0.811, 10.045], [3.122, 9.805, 11.146], [9.895, 1.526, 5.992], [4.069, 0.648, 11.086], [2.95, 8.216, 5.27], [4.014, 8.834, 12.135], [3.954, 6.67, 8.695], [8.687, 3.016, 12.407], [0.247, 0.355, 11.574], [7.539, 0.433, 5.224], [5.524, 9.154, 5.195], [1.232, 7.103, 11.679], [8.316, 4.594, 7.636], [8.091, 9.366, 11.267], [4.426, 3.384, 8.518], [1.158, 4.183, 12.476], [7.216, 4.544, 8.818], [1.786, 2.56, 10.327], [0.412, 2.685, 6.535], [1.203, 8.597, 7.181], [1.874, 0.763, 8.159], [1.94, 2.366, 6.119], [7.09, 5.986, 9.59], [7.245, 6.427, 11.132], [10.326, 4.081, 5.97], [7.068, 9.426, 5.665], [8.041, 10.284, 8.265], [0.317, 2.795, 8.164], [5.45, 8.568, 9.895], [1.703, 2.772, 11.952], [9.375, 7.399, 7.216], [2.1, 6.208, 6.764], [9.219, 7.242, 5.598], [4.06, 9.236, 5.925], [2.875, 1.327, 6.97], [0.681, 1.614, 12.518], [3.12, 4.274, 8.19], [8.546, 5.795, 5.273], [7.365, 3.414, 11.613], [6.66, 9.563, 12.053], [1.636, 7.568, 5.992], [8.24, 7.738, 11.247], [5.764, 4.244, 8.165], [7.487, 3.426, 9.984], [4.507, 2.194, 11.432], [8.265, 1.59, 6.101], [4.18, 8.27, 8.92], [0.432, 6.662, 10.334], [4.488, 3.05, 10.081], [7.83, 10.073, 9.838], [0.289, 7.352, 5.065], [3.415, 0.221, 5.926], [9.77, 5.64, 10.788], [2.983, 9.038, 9.726], [9.588, 9.929, 7.929], [7.419, 5.069, 12.041], [3.287, 2.68, 12.424], [9.406, 10.02, 11.996], [7.849, 1.303, 7.679], [10.303, 8.498, 7.979], [2.657, 5.803, 8.239], [1.506, 5.915, 9.357], [7.112, 9.356, 7.297], [8.732, 4.411, 6.092], [4.313, 8.902, 7.476], [8.168, 8.371, 5.064], [0.997, 1.736, 9.158], [1.619, 9.968, 11.704], [10.446, 8.0, 9.516], [4.19, 2.051, 7.615], [7.878, 3.098, 5.599], [9.454, 6.267, 16.193], [3.935, 1.61, 18.076], [0.678, 5.052, 16.39], [0.576, 7.726, 16.362], [0.759, 4.163, 23.935], [2.019, 3.24, 19.303], [4.26, 4.164, 23.935], [0.76, 9.413, 23.936], [9.512, 1.754, 21.926], [6.159, 3.228, 19.351], [9.514, 10.139, 17.785], [7.76, 9.412, 23.935], [1.018, 9.296, 17.662], [0.588, 4.341, 18.389], [7.794, 4.17, 18.544], [4.261, 9.412, 23.935], [2.35, 7.091, 19.794], [6.011, 9.73, 22.116], [6.008, 1.756, 21.926], [9.511, 9.729, 22.115], [4.222, 6.187, 20.202], [4.026, 7.549, 16.445], [2.505, 1.372, 19.718], [2.509, 8.262, 23.506], [4.257, 6.972, 23.873], [2.541, 9.87, 16.345], [9.511, 3.012, 23.508], [2.202, 6.665, 14.197], [4.261, 5.597, 22.405], [7.762, 4.163, 23.936], [7.763, 6.971, 23.876], [4.262, 1.722, 23.883], [2.447, 6.225, 16.149], [2.51, 4.481, 22.117], [6.118, 0.022, 17.529], [3.855, 4.855, 15.999], [9.511, 4.476, 22.113], [6.011, 3.012, 23.509], [9.511, 8.261, 23.507], [8.128, 7.799, 16.678], [0.76, 6.97, 23.88], [4.262, 0.35, 22.41], [2.504, 7.008, 21.922], [5.699, 8.326, 18.548], [0.761, 1.722, 23.881], [9.477, 5.765, 18.267], [6.123, 6.859, 19.746], [7.642, 9.243, 18.004], [2.512, 1.76, 21.928], [2.802, 8.796, 18.776], [9.686, 1.403, 19.005], [2.51, 3.014, 23.51], [7.93, 8.146, 19.67], [0.752, 5.751, 20.298], [5.983, 1.27, 19.205], [6.012, 4.48, 22.118], [6.011, 7.005, 21.924], [9.512, 6.945, 19.891], [0.66, 0.659, 20.342], [0.485, 8.162, 19.331], [2.227, 5.885, 18.224], [7.762, 0.347, 22.408], [0.76, 5.599, 22.406], [1.326, 0.78, 18.105], [8.178, 4.592, 16.443], [7.76, 1.721, 23.878], [0.762, 0.349, 22.409], [6.262, 5.634, 18.119], [7.763, 5.596, 22.406], [9.514, 7.005, 21.924], [6.01, 8.262, 23.506], [2.512, 9.733, 22.118], [7.904, 2.192, 17.836], [7.768, 5.619, 20.268], [5.99, 2.575, 12.046], [7.783, 0.486, 19.827], [2.44, 1.627, 16.328], [10.493, 2.646, 17.321], [5.876, 7.004, 11.862], [9.689, 4.817, 12.587], [9.604, 6.152, 14.139], [4.245, 9.279, 17.421], [5.776, 6.203, 15.926], [9.513, 3.435, 19.472], [2.957, 5.824, 12.359], [4.168, 4.151, 18.386], [8.824, 2.506, 15.848], [4.344, 0.566, 20.291], [0.528, 8.045, 13.809]]}, "structure_after_r2SCAN": {"cell_angstrom": [10.5, 10.5, 29.0], "elements": "Si O Si O O O O O O Si O O O O Si Si O Si O Si O O O O Si O Si Si O O Si O O Si Si Si O O O Si O Si O O O Si Si Si Si O O O O O O O O O O O Si Si O O Si O O Si O O O O Hf O O O O O O O O O O O Hf Hf Hf O Hf O O O O O Hf Hf O O Hf O Hf O O O Hf O O O O Hf Hf O O Hf O O O O Hf Hf O O Hf Hf O O Hf O O Hf O O O Hf Hf O O O Hf O Hf O Hf O O O O O Pb O O Sc O Sc Pb O Pb Pb Pb O Pb", "tags": "11101010110010101110000110000110000010011010110111100110111000100001110011112122211211121222111221212222121122212221211121121112211112211221222211111111111111111", "positions_angstrom": [[5.534, 8.494, 11.523], [10.51, 0.786, 10.049], [3.148, 9.766, 11.148], [9.895, 1.526, 5.992], [4.11, 0.598, 11.051], [2.95, 8.216, 5.27], [4.049, 8.788, 12.121], [3.954, 6.67, 8.695], [8.71, 2.9, 12.31], [0.274, 0.313, 11.577], [7.539, 0.433, 5.224], [5.524, 9.154, 5.195], [1.238, 7.066, 11.675], [8.316, 4.594, 7.636], [8.12, 9.34, 11.268], [4.426, 3.384, 8.518], [1.215, 4.146, 12.343], [7.216, 4.533, 8.815], [1.834, 2.501, 10.299], [0.412, 2.685, 6.535], [1.203, 8.597, 7.181], [1.874, 0.763, 8.159], [1.94, 2.366, 6.119], [7.112, 5.968, 9.581], [7.31, 6.383, 11.127], [10.326, 4.081, 5.97], [7.068, 9.426, 5.665], [8.041, 10.284, 8.265], [0.317, 2.795, 8.164], [5.471, 8.546, 9.883], [1.755, 2.71, 11.922], [9.375, 7.399, 7.216], [2.1, 6.208, 6.764], [9.219, 7.242, 5.598], [4.06, 9.236, 5.925], [2.875, 1.327, 6.97], [0.713, 1.584, 12.505], [3.12, 4.274, 8.19], [8.546, 5.795, 5.273], [7.379, 3.346, 11.57], [6.686, 9.522, 12.051], [1.636, 7.568, 5.992], [8.276, 7.715, 11.235], [5.764, 4.244, 8.165], [7.483, 3.386, 9.942], [4.533, 2.141, 11.406], [8.265, 1.59, 6.101], [4.194, 8.261, 8.92], [0.43, 6.663, 10.332], [4.504, 3.026, 10.071], [7.843, 10.061, 9.839], [0.289, 7.352, 5.065], [3.415, 0.221, 5.926], [9.75, 5.638, 10.734], [2.991, 9.008, 9.724], [9.588, 9.929, 7.929], [7.446, 4.994, 12.003], [3.324, 2.612, 12.406], [9.43, 9.992, 12.003], [7.849, 1.303, 7.679], [10.303, 8.498, 7.979], [2.657, 5.803, 8.239], [1.491, 5.917, 9.331], [7.112, 9.356, 7.297], [8.732, 4.411, 6.092], [4.313, 8.902, 7.476], [8.168, 8.371, 5.064], [0.99, 1.718, 9.156], [1.654, 9.943, 11.705], [10.454, 8.01, 9.512], [4.19, 2.051, 7.615], [7.878, 3.098, 5.599], [9.581, 5.516, 16.098], [4.11, 0.783, 17.995], [0.814, 4.31, 16.177], [0.68, 6.98, 16.346], [0.89, 3.183, 23.786], [2.194, 2.405, 19.167], [4.392, 3.183, 23.786], [0.891, 8.432, 23.787], [9.643, 0.774, 21.777], [6.313, 2.36, 19.164], [9.671, 9.283, 17.752], [7.892, 8.431, 23.786], [1.157, 8.476, 17.692], [0.766, 3.494, 18.211], [7.961, 3.299, 18.345], [4.393, 8.431, 23.786], [2.493, 6.161, 19.668], [6.142, 8.749, 21.967], [6.14, 0.776, 21.777], [9.643, 8.748, 21.966], [4.364, 5.205, 20.032], [4.216, 6.718, 16.352], [2.639, 0.533, 19.6], [2.641, 7.281, 23.357], [4.388, 5.991, 23.724], [2.665, 8.989, 16.272], [9.643, 2.032, 23.359], [2.294, 6.281, 14.147], [4.392, 4.616, 22.256], [7.894, 3.182, 23.787], [7.894, 5.99, 23.727], [4.393, 0.742, 23.734], [2.592, 5.454, 15.985], [2.641, 3.501, 21.968], [6.234, -0.836, 17.5], [3.952, 4.093, 15.709], [9.643, 3.496, 21.964], [6.142, 2.031, 23.36], [9.643, 7.281, 23.358], [8.257, 6.993, 16.658], [0.892, 5.99, 23.731], [4.393, -0.631, 22.261], [2.636, 6.027, 21.773], [5.841, 7.44, 18.48], [0.893, 0.741, 23.732], [9.635, 4.888, 18.122], [6.263, 5.924, 19.605], [7.772, 8.416, 17.994], [2.644, 0.779, 21.779], [2.949, 7.899, 18.716], [9.775, 0.543, 18.96], [2.642, 2.033, 23.361], [8.068, 7.241, 19.608], [0.898, 4.82, 20.137], [6.056, 0.411, 19.148], [6.143, 3.499, 21.969], [6.143, 6.024, 21.775], [9.645, 6.034, 19.768], [0.81, -0.291, 20.182], [0.635, 7.248, 19.274], [2.39, 5.028, 18.039], [7.893, -0.634, 22.259], [0.891, 4.618, 22.257], [1.52, -0.039, 17.981], [8.374, 3.779, 16.243], [7.892, 0.74, 23.729], [0.893, -0.631, 22.26], [6.414, 4.754, 17.932], [7.894, 4.616, 22.257], [9.645, 6.024, 21.775], [6.142, 7.282, 23.357], [2.643, 8.753, 21.97], [8.142, 1.343, 17.645], [7.913, 4.678, 20.105], [6.016, 2.504, 12.009], [7.922, -0.381, 19.704], [2.61, 0.746, 16.201], [10.737, 1.841, 17.14], [5.931, 6.961, 11.84], [9.738, 4.674, 12.481], [9.696, 5.83, 14.081], [4.393, 8.417, 17.375], [5.929, 5.384, 15.751], [9.685, 2.565, 19.314], [2.988, 5.771, 12.19], [4.325, 3.29, 18.148], [9.097, 1.706, 15.661], [4.446, -0.38, 20.154], [0.658, 7.752, 14.075]]}, "run_times": ["melt and quench of 2 cells with the learned potential PET-MAD, 64 runs (161 atoms): 2,574 to 8,389 s each on 4 vCPUs (AMD EPYC, Intel Xeon).", "r²SCAN relaxation, 128 runs (161 atoms): 114 to 1,259 s each on 16 vCPUs (AMD EPYC, Intel Xeon).", "HSE06 single point, 4 runs (161 atoms): 429 to 962 s each on 16 vCPUs (AMD EPYC, Intel Xeon)."]}